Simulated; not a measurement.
{"formula": "Co5Ni7", "space_group": "Cmmm", "property": "plasma frequency and Fermi velocity", "method": {"name": "r²SCAN", "program": "The DFT code and BoltzTraP2 26.3.1", "known_error": "In our tests on 28 metals, its plasma frequencies missed the measured ones by 13% in the median and were mostly too high, most of all in the magnets Fe and FeSn, at 1.7 and 2.6 times the measured."}, "notes": ["BoltzTraP2 interpolated the bands from 1820 irreducible k-points. The sums over the Fermi surface are at 300 K, without spin–orbit coupling. The plasma frequency is Drude's, unscreened. All electrons are taken to have one mean free path λ, which isn't calculated. Correlations that make electrons heavier are left out.", "These are the figures of the magnetic order that is given, and can change much with that order.", "The remaining notes are on the crystal's structure and ground state.", "r²SCAN puts the magnetic metals Cr, Fe and Co too low in energy beside many of their compounds, so one that has been made can seem unstable, most of all where that element is among its competing phases.", "r²SCAN can give a metal moments that are too large, or that the real one lacks, and can choose the wrong order."], "structure": {"cell": {"a": 4.905, "b": 14.744, "c": 3.514}, "sites": [["Co", "2a", 0, 0, 0], ["Co", "4f", 0.25, 0.25, 0.5], ["Co", "4i", 0, 0.1672, 0], ["Ni", "2b", 0.5, 0, 0], ["Ni", "4i", 0, 0.3329, 0], ["Ni", "8q", 0.2485, 0.0831, 0.5]], "relaxed_in": "r²SCAN", "starting_structure": "a calculated one from the Alexandria database"}, "values": {"plasma_frequency_eV": 6.31, "rms_fermi_velocity_1e5_m_per_s": 4.55, "resistivity_times_mean_free_path_1e-16_ohm_m2": 7.99, "lowest_plasma_frequency_eV": 6.17, "highest_plasma_frequency_eV": 6.56, "resistivity_times_mean_free_path_along_best_axis_1e-16_ohm_m2": 6.53, "resistivity_times_mean_free_path_along_worst_axis_1e-16_ohm_m2": 9.57, "spin_polarisation_of_current_percent": 67}, "ground_state": {"method": "r²SCAN", "program": "dft", "energy_above_hull_meV_per_atom": 19, "magnetic_order": "ferromagnetic"}, "notes_on_the_results": {"notes": ["The plasma frequency is 6.56 eV along a, 6.18 along c and 6.17 along b, with a root mean square of 6.31.", "The resistivity times λ is 6.53 × 10⁻¹⁶ Ω m² along a, 8.48 along c and 9.57 along b, with a harmonic mean of 7.99.", "The mean plasma frequency is 5.76 eV for the majority spin and 2.56 eV for the minority spin, which add in squares. In these sums the two spins have 0.14 and 0.64 states per eV and atom, with root-mean-square velocities of 9.90 and 2.04 × 10⁵ m/s. With one relaxation time, the current's spin polarisation is 67%, in favour of the majority spin."]}, "run_times": {"this_property": ["r²SCAN single point with band energies, 17 runs (12 atoms, 672 k-points, spin-polarised): from 22 s (bands at 112 k-points) to 42 s (bands at 303 k-points) on 16 vCPUs (AMD EPYC), summing to 10 min.", "BoltzTraP2, band interpolation and Boltzmann transport, 4 runs (12 atoms, 23 bands): from 47 s (288 irreducible k-points) to 82 s (1,820 irreducible k-points) on 4 vCPUs (AMD EPYC), summing to 3.9 min.", "Together these used 2.9 vCPU-hours."]}}